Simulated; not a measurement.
{"formula": "YZr2Pt9", "space_group": "P4/mmm", "property": "orbital make-up of the electronic states", "method": {"name": "r²SCAN, with Löwdin's projections of the states", "program": "our DFT code", "known_error": "In our tests on 61 crystals, our DFT code and VASP agreed within 0.05 eV on a centre and 1 point on a share nine times in ten, but another choice of orbitals often changes a share by 10 to 60% of itself, and typically moves a centre by 0.1 eV, or by 0.3 for an early metal's d and 0.7 for a metal's p."}, "notes": ["Our DFT code projects the states on free atoms' orbitals, made orthogonal by Löwdin's method, and our own script averages over energy, so counts and shares are approximate.", "A shell's centre is the mean energy of the middle 80% of its filled states, over all its element's atoms, and its marks are the means around their 10% and 90% points. Its count includes its share of the bonds, so a formally empty shell has one too.", "Energies are from the Fermi level, and states are counted down to −12 eV, or −17 for Y 4d and Zr 4d. A shell may have gaps between its marks, so its centre is a mean and needn't be a level. Weight in a distant band can pull a mark far out, and the centre too.", "Densities of states are of both spins, and are converged to about 5%, except beside narrow peaks and in dips. Those at the Fermi level are averaged over about 0.1 eV, so beside a steep edge they take in its tail.", "The rest of the states lies in shells that aren't named, such as most elements' outer s, or in no orbital, as between the atoms. Most metals' empty p shells aren't projected on, so their neighbours' counts and shares take in part of that weight.", "The d shell of Y is wide enough to take in part of the neighbours' states, so its weight in the filled states and at the Fermi level can be too high.", "These states are calculated without spin–orbit coupling, which would split Pt 5d."], "structure": {"cell": {"a": 4.045, "c": 12.146}, "sites": [["Y", "1a", 0, 0, 0], ["Zr", "2g", 0, 0, 0.3334], ["Pt", "1c", 0.5, 0.5, 0], ["Pt", "2e", 0, 0.5, 0.5], ["Pt", "2h", 0.5, 0.5, 0.3369], ["Pt", "4i", 0, 0.5, 0.174]], "relaxed_in": "r²SCAN", "starting_structure": "a calculated one from the Alexandria database"}, "values": {"filled_shells": {"Y 4d": {"electrons_per_atom": 2.2, "centre_eV": -3.52, "lower_mark_eV": -5.9, "upper_mark_eV": -0.9}, "Zr 4d": {"electrons_per_atom": 2.9, "centre_eV": -3.77, "lower_mark_eV": -6.2, "upper_mark_eV": -1.0}, "Pt 5d": {"electrons_per_atom": 9.0, "centre_eV": -3.46, "lower_mark_eV": -5.6, "upper_mark_eV": -1.2}}, "states_at_the_fermi_level_per_eV_per_atom": 0.29, "mean_states_per_eV_per_atom_in_ranges_from_the_fermi_level": {"−1.5 to 0 eV": 0.73, "−0.3 to 0 eV": 0.48, "0 to 0.3 eV": 0.18, "0 to 1.5 eV": 0.26}, "shares_at_the_fermi_level_percent": {"Pt 5d": 82, "Zr 4d": 5, "Y 4d": 2, "the rest": 12}, "states_at_the_fermi_level_per_eV_per_atom_of_its_element": {"Y 4d": 0.059, "Zr 4d": 0.087, "Pt 5d": 0.32}}, "ground_state": {"method": "r²SCAN", "program": "our DFT code", "energy_above_hull_meV_per_atom": 0, "magnetic_order": "none"}, "notes_on_the_results": {"notes": ["Within 1.5 eV of the Fermi level the density of states, per eV and atom and averaged over about 0.1 eV, is highest (1.34) at the upper end of that range. Within 1.5 eV of the Fermi level it is lowest (0.023) at +0.65 eV."]}, "run_times": {"this_property": ["Our DFT code, r²SCAN single point with density of states (12 atoms, 243 k-points, 1,536-point k-mesh for the density of states): 23 s on 16 vCPUs (AMD EPYC)."]}}